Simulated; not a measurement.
{"formula": "BiTeSe", "space_group": "C2/m", "property": "phonon spectrum", "method": {"name": "harmonic phonons by finite displacements in r²SCAN+rVV10", "program": "The DFT code for the forces and phonopy 4.13 for the interpolation, with our own scripts for the force constants and sums", "known_error": "In our tests of r²SCAN on insulators without moments, the highest optical frequency at Γ, without any longitudinal shift, was typically 1.3% from the measured one (91 crystals) and the entropy at 298 K 1.2% (62), with nine in ten within about 6 and 4%, but one soft polar mode was 30% too low."}, "notes": ["The force constants are from frozen waves at 6 distinct wavevectors, on a superlattice that is at least 8 Å across.", "The LO–TO splitting is from Born charges and ε∞ found by perturbation theory with r²SCAN.", "The optical frequencies at Γ are without the shift of the longitudinal modes.", "The sums over the modes are given whether or not the crystal survives to each temperature, and leave out anharmonicity and thermal expansion.", "An instability between the calculated wavevectors could be missed, as could a weak one to a uniform strain.", "The Debye temperature is that of a Debye spectrum with the same mean frequency, and can lie far from the usual one, which rests on the sound waves.", "The dispersion's lines are in the reciprocal axes of the conventional cell, and run from Γ up to the wave that doubles the primitive cell. A point with * is interpolated, which is least sure for the lowest branches, and can make a real mode imaginary. At ζ = 0 the longitudinal modes have their shift for that direction. On a superlattice under 10 Å across, a low mode with * can be off by half or more, as one was in our test of HfVGe.", "Wavevectors q are in the reciprocal axes of the conventional cell.", "The vibrations are calculated without spin–orbit coupling, which can shift them with such heavy atoms.", "The remaining notes are on the crystal's structure and ground state.", "The ground state's two gaps alone don't show whether spin–orbit coupling has inverted the bands.", "Without spin–orbit coupling, the gap in r²SCAN+rVV10 of a compound of Pb, Bi or Po can be far wider than the real one, as it is in PbTe and Bi₂Te₃.", "With spin–orbit coupling a gap in r²SCAN+rVV10 is usually too narrow, unless the bands are inverted, so it needn't be nearer the real one than the gap without."], "caution": "Some of these results are doubtful; see the notes after them.", "structure": {"cell": {"a": 11.314, "b": 4.32, "c": 9.125, "beta": 123.33}, "sites": [["Bi", "4i", 0.2113, 0, 0.1636], ["Te", "4i", 0.1356, 0, 0.5383], ["Se", "4i", 0.4224, 0, 0.111]], "relaxed_in": "r²SCAN+rVV10", "starting_structure": "a calculated one from the Alexandria database"}, "values": {"has_imaginary_modes": false, "highest_frequency_cm-1": 198, "optical_frequencies_at_gamma_cm-1": [39, 44, 58, 63, 70, 87, 102, 108, 113, 116, 120, 125, 177, 182, 188], "highest_longitudinal_frequency_at_gamma_cm-1": 190, "frequencies_at_zone_boundary_cm-1": {"q = (1, 0, 1/2)": [17, 22, 29, 48, 49, 60, 65, 74, 89, 104, 113, 114, 116, 123, 128, 184, 192, 198], "q = (1, 0, 0)": [18, 30, 33, 33, 60, 73, 77, 78, 88, 100, 112, 112, 114, 122, 139, 180, 191, 198], "q = (0, 0, 1/2)": [22, 24, 32, 35, 48, 58, 70, 80, 84, 101, 107, 109, 115, 129, 144, 177, 183, 188], "q = (1/2, 1/2, 0)": [35, 44, 48, 51, 53, 62, 65, 84, 94, 103, 108, 113, 116, 118, 118, 179, 185, 192], "q = (1/2, 1/2, 1/2)": [39, 39, 46, 49, 55, 57, 73, 82, 91, 101, 103, 112, 114, 116, 126, 180, 184, 191]}, "dispersion_cm-1": {"(ζ, 0, 0)": {"ζ = 0": [0, 0, 0, 39, 45, 58, 63, 70, 87, 102, 112, 113, 116, 125, 127, 182, 184, 188], "ζ = 1/4*": [9, 13, 20, 38, 48, 62, 62, 71, 87, 102, 112, 114, 115, 125, 129, 181, 185, 189], "ζ = 1/2*": [15, 24, 35, 37, 49, 64, 70, 74, 86, 101, 112, 113, 114, 124, 134, 181, 188, 193], "ζ = 3/4*": [18, 30, 32, 38, 55, 70, 76, 76, 87, 100, 111, 112, 114, 123, 138, 180, 190, 196], "ζ = 1": [18, 30, 33, 33, 60, 73, 77, 78, 88, 100, 112, 112, 114, 122, 139, 180, 191, 198]}, "(0, ζ, 0)": {"ζ = 0": [0, 0, 0, 39, 44, 63, 70, 87, 97, 108, 113, 116, 120, 125, 128, 177, 182, 188], "ζ = 1/4*": [17, 27, 48, 53, 57, 60, 69, 84, 95, 102, 107, 107, 117, 118, 131, 179, 181, 189], "ζ = 1/2*": [38, 39, 42, 55, 59, 61, 64, 85, 92, 103, 104, 107, 116, 116, 127, 180, 184, 192], "ζ = 3/4*": [35, 36, 50, 55, 61, 67, 70, 90, 94, 105, 107, 109, 112, 115, 128, 181, 189, 194], "ζ = 1": [18, 30, 33, 33, 60, 73, 77, 78, 88, 100, 112, 112, 114, 122, 139, 180, 191, 198]}, "(0, 0, ζ)": {"ζ = 0": [0, 0, 0, 39, 49, 58, 63, 70, 87, 102, 113, 116, 116, 125, 140, 179, 182, 188], "ζ = 1/8*": [7, 10, 14, 38, 48, 61, 63, 70, 87, 102, 113, 113, 117, 126, 141, 178, 182, 188], "ζ = 1/4*": [13, 17, 27, 37, 44, 63, 69, 70, 86, 101, 109, 113, 117, 128, 142, 178, 182, 188], "ζ = 3/8*": [20, 21, 33, 36, 44, 61, 70, 76, 84, 101, 107, 111, 116, 129, 144, 177, 183, 188], "ζ = 1/2": [22, 24, 32, 35, 48, 58, 70, 80, 84, 101, 107, 109, 115, 129, 144, 177, 183, 188]}}, "density_of_states": {"bin_width_cm-1": 10, "percent_of_modes": [0, 1, 3, 8, 7, 9, 9, 3, 5, 5, 12, 14, 6, 1, 0, 0, 0, 2, 10, 5]}, "mean_frequency_cm-1": 97, "mean_frequency_by_element_cm-1": {"Bi": 71, "Te": 98, "Se": 124}, "debye_temperature_of_the_mean_frequency_K": 187, "widest_gap_cm-1": 33, "branch_groups": [{"branches": 15, "range_cm-1": [0, 144], "kinetic_energy_percent": {"Bi": 37, "Te": 33, "Se": 29}}, {"branches": 3, "range_cm-1": [177, 198], "kinetic_energy_percent": {"Se": 53, "Te": 33, "Bi": 14}}], "zero_point_energy_meV_per_atom": 18.1, "vibrational_free_energy_meV_per_atom": {"50 K": 16, "100 K": 7, "200 K": -25, "298 K": -69, "600 K": -248, "1000 K": -546}, "vibrational_entropy_J_per_K_mol_atoms": {"50 K": 10.3, "100 K": 22.6, "200 K": 38.2, "298 K": 47.8, "600 K": 65.0, "1000 K": 77.7}, "isochoric_heat_capacity_J_per_K_mol_atoms": {"50 K": 14.1, "100 K": 20.8, "200 K": 23.7, "298 K": 24.4, "600 K": 24.8, "1000 K": 24.9}, "isochoric_specific_heat_at_298_K_J_per_g_K": 0.176, "mean_on_site_force_constant_N_per_m": {"Bi": 85, "Te": 87, "Se": 81}, "rms_displacement_along_one_axis_at_298_K_Å": {"Bi": 0.141, "Te": 0.127, "Se": 0.126}, "rms_displacement_along_one_axis_at_0_K_Å": {"Bi": 0.04, "Te": 0.042, "Se": 0.046}, "rms_displacement_by_axis_at_298_K_Å": {"Bi": {"a": 0.14, "b": 0.14, "c": 0.144}, "Te": {"a": 0.134, "b": 0.125, "c": 0.128}, "Se": {"a": 0.132, "b": 0.12, "c": 0.131}}}, "ground_state": {"method": "r²SCAN+rVV10", "program": "dft", "energy_above_hull_meV_per_atom": 43, "magnetic_order": "none"}, "notes_on_the_results": {"notes": ["The zone's boundary is listed only where a wave doubles the cell. The softest mode there has 67% of its kinetic energy on Bi, 23% on Te and 11% on Se, and moves the atoms mostly along b. Bi moves furthest.", "The displacements are rough, since they rest on long waves that slide layers, chains or molecules past one another."]}, "run_times": {"this_property": ["r²SCAN+rVV10 single point (6 atoms, 360 k-points): 28 s on 4 vCPUs (AMD EPYC).", "r²SCAN+rVV10 single point, 48 runs: from 14 s (6 atoms, 360 k-points) to 49 s (12 atoms, 180 k-points) on 16 vCPUs (AMD EPYC), summing to 22 min.", "r²SCAN DFPT permittivity and Born charges with their ground state (6 atoms, 240 k-points, 525-point k-mesh for the density and further k-points of its own for the field's response): 3.2 min on 16 vCPUs (AMD EPYC).", "phonopy, phonon spectrum and thermal properties from given force constants (6 atoms): 3 s on 4 vCPUs (AMD EPYC).", "phonopy, phonon density of states from given force constants (6 atoms): 2 s on 4 vCPUs (Intel Xeon).", "phonopy, phonon dispersion from given force constants (6 atoms): 1 s on 4 vCPUs (AMD EPYC).", "Together these used 6.8 vCPU-hours."]}}